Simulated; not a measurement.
{"title": "A matched pair for the selective deposition of Co: CoCp(CO)₂, with no inhibitor, on oxidised Cu and on SiO₂", "precursor": "CoCp(CO)₂ [dicarbonyl(cyclopentadienyl)cobalt]", "co-reactant": "H₂ [hydrogen]", "series": ["Selective deposition: CoCp(CO)₂ [dicarbonyl(cyclopentadienyl)cobalt], with no inhibitor, on two surfaces. The first is each member in turn, and the second is amorphous SiO₂ with 4.1 OH per nm²", "Selective deposition: each precursor, with no inhibitor, on two surfaces. The first is Cu₂O(100) with 5.6 bridging OH per nm² (a model of copper's native oxide), and the second is amorphous SiO₂ with 4.1 OH per nm²"], "method": "Plane-wave PAW DFT, on periodic slabs. Learned potentials quenched any glass and proposed the poses and paths, and r²SCAN+rVV10 refined the lowest, so it gives the structures, bond lengths and charges. The other functionals' energies are single points on those structures, with hybrids only where the slab has a gap. A lower pose or path may exist, and only a few sorts of first reaction were searched.", "known_errors": "Such calculations failed our test of whether they predict a measured selectivity. A kinetic rule, which we fixed beforehand, turned their energies into a call of growth on one surface, on the other, or with no selectivity. It was right for 22 of 50 published cases (44%), where always saying “no selectivity” is right for 25. Of the 25 selective cases it got 6 and had 3 backwards, and it called 9 of the other 25 selective. Where all the functionals agreed it was right for 19 of 38. On 24 further cases it got 11, as does that same guess. This tests the slabs, the energies and that rule together, and says nothing of any one energy's accuracy. The simpler comparisons of rates that are given here weren't tested themselves, and neither they nor the methods' agreement should be read as a forecast of whether or where a film grows. Each surface is one small, ideal patch, which is taken to stay as it is. A rate is that of the most reactive site that was found, however scarce, so a face with few such sites can seem as reactive as one with many. Steps, grain boundaries, dirt, later reactions, the precursor's decomposition in the gas and the growth of nuclei are left out, so a ratio of first steps' rates isn't a film's selectivity. This method's transition states missed our check against measurements: r²SCAN+rVV10 put 18 of 19, mostly of small molecules on silicon and metals, lower against the gas than experiments do, and was off by 0.38 eV on average (76% of their mean size, or 3.7 decades in a rate at 250 °C), and rev-vdW-DF2 by 0.30 eV (59%). A second check judged r²SCAN+rVV10's mean errors by pass marks that we fixed beforehand. Its measurements are mostly of small molecules, and its desorptions mostly of weakly bound ones, near 200 K. The 55 free-energy barriers to desorption from metals were 22% off, mostly too high, which passes, but is no better than guessing one value for all (rev-vdW-DF2 was 30% off, mostly too low, and misses). Without Au and Ag r²SCAN+rVV10's error is 32%, which would miss. The 31 on bare oxides and graphite were 18% off, which passes (rev-vdW-DF2 was 29% off, and misses). The 20 prefactors of desorption were 1.5 decades off, mostly too high, which only just passes, but is no better than guessing one value for all. The 16 free-energy barriers to a first reaction on metals were 26% off, mostly too low, which misses (rev-vdW-DF2 was 26% off, mostly too low, and misses). The 14 free-energy barriers to a layer's decomposition on metals were 51% off, mostly too high, which misses, and is no better than guessing one value for all (rev-vdW-DF2 was 50% off, and misses). The worst was four times too high, in a perfect layer that left its fragments no free site, and 3 more layers gave no value. The 10 chances that a precursor reacts at a collision were 4.2 decades off, too high in 8, which misses, and is no better than guessing one value for all (rev-vdW-DF2 was 4.0 decades off, too high in 8, and misses). About half of those references are our estimates from the dose that saturates a face, whereas the calculation is for its best site. The 12 chances that H₂ or CH₄ reacts at a collision with a metal were 1.6 decades off, too high in 12, which passes (rev-vdW-DF2 was 1.0 decades off, too high in 10, and passes). The 43 full layers' densities were 27% off, which misses. On metals the outcome was right for 42 of 43 molecules that react on heating, and 18 of 27 that leave whole, which misses. Another 5 of its slowest cases hadn't ended. No rate was checked for a precursor of Mo, Ru or Hf, on a native oxide, or for any precursor on a layer. The SiO₂ slab isn't in its lowest form. The values here count from the slab as it was prepared, unless they say otherwise.", "definitions": "Energies are electronic ones, in eV, with no zero-point term. A binding energy, a top and a reaction energy count from the surface and the molecule apart, and are negative where they lie lower. A reaction's top is its highest saddle, or what stands in for one, and its products may lie higher still. Its barrier is that top above the whole molecule's bound state, as it's given. No barrier was searched between that state and the gas or a path's start, so the desorption barrier is taken as the binding's size. A reaction's values are those of the site where its path was followed, and its product may lie lower at another. A table of the fastest reaction's rates takes each method's own fastest at each temperature. A star marks what is bound to the surface, and ·H a molecule or ligand that has taken up a hydrogen.", "rates": {"about": "Rates are by transition-state theory, from each named method's energies on r²SCAN+rVV10's structures, with a value for each temperature. The spread is the range of the methods' logarithms. rev-vdW-DF2 and optB88-vdW are close kin, so their agreement shows little. Gases are ideal, with their translation, rigid rotation, symmetry number and spin. Calculated vibrations are r²SCAN+rVV10's harmonic ones, of the whole molecule and of the surface's light atoms that it engages. A small imaginary one counts as real, and any under 50 cm⁻¹ is raised to that. Estimated vibrations come from a rule of ours, which turns a gas's rigid motions into soft vibrations and is fitted to calculated ones, so their prefactors are only typical ones. On 919 calculated states, most of them outside that fit, it misses the free energy's thermal part by 12% on average (about 13-fold in a rate at 280 °C), and by far more with bulky ligands, so it's shifted to match a like calculated state where there is one. Where H₂ meets a precursor's fragment, the estimate for a top or an added product is instead the median of the like calculated ones, which misses those by 7% on average. Every site is taken to cover 0.2 nm², to match the calculated one, to ignore its neighbours and to trap each molecule that strikes it while it's empty. Desorption follows from that by detailed balance. “At once” marks a constant over kT/h, about 10¹³ s⁻¹, where this theory fails and no spread is given. A reaction's rate is how fast an unreacted site is converted for good, if that were its only reaction. A product can fall back until its by-product leaves, or until a further step uses it up, which is assumed to take a second. Only the time that a site spends unreacted is counted, so a rate can exceed that step's. The rate includes the wait for a molecule, so it can't exceed the collisions, and methods that all reach that limit may still differ on the barrier. Tunnelling, other conformers and a weakly bound molecule's free gliding are left out, so the spread isn't the whole error. These are single steps on an ideal face, and not rates of growth.", "celsius": [150, 250, 350], "pressures_Pa": {"co-reactant": 100}}, "surfaces": {"oxidised Cu": {"is": "Cu₂O(100) with 5.6 bridging OH per nm² (a model of copper's native oxide)", "note": "A real native oxide is disordered, can have Cu(II) at its top, and has the metal beneath it. This slab has none of those, and no Cu that lacks a bond.", "slab's_band_edges_from_the_vacuum_eV": {"r²SCAN+rVV10": {"highest_filled": -4.16, "lowest_empty": -3.0}, "HSE06-D3(BJ)": {"highest_filled": -4.9, "lowest_empty": -2.51}}}, "SiO₂": {"is": "amorphous SiO₂ with 4.1 OH per nm²", "note": "This is one patch of 1.5 nm² of one glass, whose sites differ from each other and from other patches'. It has strained small rings, and hollows about 5 Å deep.", "slab's_band_edges_from_the_vacuum_eV": {"r²SCAN+rVV10": {"highest_filled": -8.15, "lowest_empty": -1.93}, "HSE06-D3(BJ)": {"highest_filled": -9.09, "lowest_empty": -1.75}}}}, "precursor_on_the_clean_surfaces": {"oxidised Cu": {"cell": "1.43 nm², 120 atoms before the gas, 1×1 k-points and 540 eV", "whole_molecule": {"held_by": "1 hydrogen bond between its O and the face's H", "shortest_distances_Å": {"its O to the face's H": 2.29}, "bader_charge_of_the_bound_molecule_e": 0.02, "binding_energy_eV": {"r²SCAN+rVV10": -0.8, "rev-vdW-DF2": -0.66, "optB88-vdW": -0.83, "HSE06-D3(BJ)": -0.86, "spread": "0.20 eV (25%)"}, "vibrations": "calculated", "desorption": {"log10_prefactor_per_second_at_250_C": 17.2, "log10_rate_constant_per_second": {"r²SCAN+rVV10": [8.9, 10.5, 11.6], "rev-vdW-DF2": [10.6, 11.9, 12.7], "optB88-vdW": [8.5, 10.2, 11.3], "HSE06-D3(BJ)": [8.2]}}}, "fastest_reaction_by_r²SCAN+rVV10_at_250_C": {"equation": "CoCp(CO)₂ → C₇H₄CoO₂* + H*, by C–H scission", "doubts": ["Some of these results are doubtful; see the notes after them."], "sort": "scission of one of its C–H bonds", "lengths_at_its_top_Å": {"C–H, parting": 1.26, "H–O, forming": 1.36, "C–Cu, forming": 1.95}, "bader_charge_of_the_gas's_atoms_at_its_end_e": 0.17, "barrier_eV": {"r²SCAN+rVV10": 1.33, "rev-vdW-DF2": 1.34, "optB88-vdW": 1.38, "HSE06-D3(BJ)": 1.39, "spread": "0.06 eV (5%)"}, "top_eV": {"r²SCAN+rVV10": 0.53, "rev-vdW-DF2": 0.69, "optB88-vdW": 0.55, "HSE06-D3(BJ)": 0.53, "spread": "0.16 eV (30%)"}, "reaction_energy_eV": {"r²SCAN+rVV10": -0.99, "rev-vdW-DF2": -0.71, "optB88-vdW": -0.84, "HSE06-D3(BJ)": -0.96, "spread": "0.28 eV (28%)"}, "vibrations": "calculated and estimated", "log10_prefactor_per_second_at_250_C": 12.4, "notes_on_the_results": {"doubts": ["Its reaction energy is that of a lower form of the product, to which no way was calculated."]}}, "log10_rate_of_the_fastest_reaction_per_site_per_second": {"r²SCAN+rVV10": [-6.6, -5.5, -4.9], "rev-vdW-DF2": [-8.4, -6.9], "optB88-vdW": [-6.7, -5.8, -5.2], "HSE06-D3(BJ)": [-6.6, -5.5, -5.8]}, "other_reactions": [{"equation": "CoCp(CO)₂ → Co(C₅H₅)(CO)* + CO", "r²SCAN+rVV10": {"top_eV": 0.21}}, {"equation": "O–H* + CoCp(CO)₂ → O–Co(CO)₂* + CpH", "r²SCAN+rVV10": {"top_eV": 0.74, "the_same_with_the_product_settled_to_a_lower_form_which_the_rates_do_not_use_eV": 0.69}}, {"equation": "CoCp(CO)₂ → Co(CO)₂* + C₅H₅*", "notes_on_the_results": {"doubts": ["No path was found."]}}], "notes_on_the_results": {"doubts": ["No result was reached for scission of its Co–C₅H₅ bond, which might be fast."]}}, "SiO₂": {"cell": "1.45 nm², 101 atoms before the gas, 1×1 k-points and 540 eV", "whole_molecule": {"held_by": "1 hydrogen bond between its O and the face's H", "shortest_distances_Å": {"its O to the face's H": 2.02}, "bader_charge_of_the_bound_molecule_e": 0.07, "binding_energy_eV": {"r²SCAN+rVV10": -0.98, "rev-vdW-DF2": -0.83, "optB88-vdW": -1.13, "HSE06-D3(BJ)": -0.95, "ωB97M-V": -1.0, "spread": "0.30 eV (31%)"}, "vibrations": "calculated", "desorption": {"log10_prefactor_per_second_at_250_C": 17.5, "log10_rate_constant_per_second": {"r²SCAN+rVV10": [7.2, 9.2, 10.5], "rev-vdW-DF2": [9.1, 10.7, 11.8], "optB88-vdW": [5.5, 7.8, 9.3], "HSE06-D3(BJ)": [7.6, 9.5, 10.8], "ωB97M-V": [7.0, 9.1, 10.4], "spread": [3.6, 2.9, 2.5]}}}, "fastest_reaction_by_r²SCAN+rVV10_at_250_C": {"equation": "O–H* + CoCp(CO)₂ → O–Co(CO)₂* + CpH", "doubts": ["Some of these results are doubtful; see the notes after them."], "sort": "exchange of its C₅H₅ with the face's O–H", "lengths_at_its_top_Å": {"O–H, parting": 3.62, "H–C, forming": 1.1, "Co–O, forming": 2.19}, "barrier_eV": {"rev-vdW-DF2": 1.98, "optB88-vdW": 1.92, "HSE06-D3(BJ)": 1.99, "ωB97M-V": 2.04}, "top_eV": {"rev-vdW-DF2": 1.16, "optB88-vdW": 0.8, "HSE06-D3(BJ)": 1.05, "ωB97M-V": 1.05}, "vibrations": "calculated", "log10_prefactor_per_second_at_250_C": 13.1, "notes_on_the_results": {"doubts": ["Another proposed path, which might be lower, came to nothing in DFT."]}}, "log10_rate_of_the_fastest_reaction_per_site_per_second": {"rev-vdW-DF2": [-14.2, -11.5, -9.7], "optB88-vdW": [-9.9, -8.1, -6.8], "HSE06-D3(BJ)": [-12.9, -10.5, -8.9], "ωB97M-V": [-11.6, -7.9]}, "other_reactions": [{"equation": "CoCp(CO)₂ → Co(C₅H₅)(CO)* + CO", "r²SCAN+rVV10": {"top_eV": 1.26}}]}}, "co_reactant_on_the_clean_surface": {"oxidised Cu": {"cell": "1.43 nm², 120 atoms before the gas, 1×1 k-points and 540 eV", "whole_molecule": {"held_by": "no bond or hydrogen bond, going by distances", "shortest_distances_Å": {"its H to the face's Cu": 3.04}, "bader_charge_of_the_bound_molecule_e": -0.01, "binding_energy_eV": {"r²SCAN+rVV10": -0.09, "rev-vdW-DF2": -0.07, "optB88-vdW": -0.09, "HSE06-D3(BJ)": -0.1, "spread": "0.03 eV"}, "vibrations": "calculated", "desorption": {"log10_prefactor_per_second_at_250_C": 12.2, "log10_rate_constant_per_second": {"r²SCAN+rVV10": [12.2, 12.3, 12.2], "rev-vdW-DF2": [12.5, 12.4, 12.4], "optB88-vdW": [12.2, 12.2, 12.2], "HSE06-D3(BJ)": [12.1, 12.1, 12.1], "spread": [0.4, 0.3, 0.3]}}}, "fastest_reaction_by_r²SCAN+rVV10_at_250_C": {"equation": "OH* + H₂ → H* + H₂O", "sort": "condensation of its H–H with the face's O–H group", "lengths_at_its_top_Å": {"H–H, parting": 0.88, "H–O, forming": 1.52, "Cu–H, forming": 1.6}, "barrier_eV": {"r²SCAN+rVV10": 1.02, "rev-vdW-DF2": 1.06, "HSE06-D3(BJ)": 1.07}, "reaction_energy_with_the_by_product_in_the_gas_eV": {"r²SCAN+rVV10": 0.1, "rev-vdW-DF2": 0.08, "optB88-vdW": 0.18, "HSE06-D3(BJ)": 0.02, "spread": "0.16 eV (160%)"}, "desorption_barrier_of_the_by_product_eV": "The products lie under 0.1 eV higher apart than where the path ended, which may be a strained state.", "vibrations": "calculated", "log10_prefactor_per_second_at_250_C": 10.5}, "log10_rate_of_the_fastest_reaction_per_site_per_second": {"r²SCAN+rVV10": [-7.4, -5.2, -3.7], "rev-vdW-DF2": [-8.1, -5.8, -4.2], "optB88-vdW": [-8.5, -6.1, -4.4], "HSE06-D3(BJ)": [-7.8, -5.5, -4.0], "spread": [1.1, 0.9, 0.7]}, "other_reactions": [{"equation": "H₂ → H* + H*", "doubts": ["Some of these results are doubtful; see the notes after them."], "notes_on_the_results": {"doubts": ["At 250 °C its product mostly falls back.", "A stretch of its way has no located saddle, and a higher one may lie there.", "A path with a saddle 0.29 eV lower was passed over, for its poorer product or its other stages."]}}]}}, "co_reactant_on_what_the_precursor_leaves_at_250_C": {"oxidised Cu": {"the_fragment": "It's the product of CoCp(CO)₂ → C₇H₄CoO₂* + H*, by C–H scission. The fragment is taken as given. By r²SCAN+rVV10 at 250 °C and 10 Pa it forms at 10^-5.5 s⁻¹ for each site, and falls back at 10^-1.5 s⁻¹. That first reaction has doubts of its own. An atom that is called the face's may be the fragment's.", "cell": "1.43 nm², 135 atoms before the gas, 1×1 k-points and 540 eV", "whole_molecule": {"held_by": "no bond or hydrogen bond, going by distances", "shortest_distances_Å": {"its H to the face's O": 2.54}, "bader_charge_of_the_bound_molecule_e": 0.0, "binding_energy_eV": {"r²SCAN+rVV10": -0.1, "rev-vdW-DF2": -0.1, "optB88-vdW": -0.12, "HSE06-D3(BJ)": -0.13, "spread": "0.03 eV (30%)"}, "vibrations": "calculated", "desorption": {"log10_rate_constant_per_second": {"r²SCAN+rVV10": ["at once", "at once", 13.1], "rev-vdW-DF2": ["at once", "at once", "at once"], "optB88-vdW": [12.8, 12.9, 13.0], "HSE06-D3(BJ)": [12.7, 12.8, 12.9]}}}, "fastest_reaction_by_r²SCAN+rVV10_at_250_C": {"equation": "Co(CO)₂(C₅H₄)* + H₂ → Co(CO)(C₅H₄)(H₂)* + CO, with the co-reactant's H–H bond parted", "doubts": ["Its top is the highest structure on the lowest way through all that DFT's search calculated, and may be no true saddle.", "Some of these results are doubtful; see the notes after them."], "sort": "displacement of the fragment's CO", "lengths_at_its_top_Å": {"Co–C, parting": 2.43, "Co–H, forming": 1.71}, "barrier_eV": {"r²SCAN+rVV10": 1.75, "rev-vdW-DF2": 2.22, "optB88-vdW": 2.16, "HSE06-D3(BJ)": 1.67, "spread": "0.55 eV (31%)"}, "top_eV": {"r²SCAN+rVV10": 1.65, "rev-vdW-DF2": 2.13, "optB88-vdW": 2.04, "HSE06-D3(BJ)": 1.54, "spread": "0.59 eV (36%)"}, "the_same_with_the_product_settled_to_a_lower_form_which_the_rates_do_not_use_eV": {"r²SCAN+rVV10": 0.9, "rev-vdW-DF2": 0.97, "optB88-vdW": 1.0, "HSE06-D3(BJ)": 0.87, "spread": "0.13 eV (14%)"}, "vibrations": "calculated and estimated", "log10_prefactor_per_second_at_250_C": 11.6, "notes_on_the_results": {"doubts": ["An approximate top stands in for its transition state, so its rate is rough.", "The total spin changes on its way, and that crossing wasn't calculated."]}}}, "SiO₂": {"the_fragment": "It's the product of O–H* + CoCp(CO)₂ → O–Co(CO)₂* + CpH. The fragment is taken as given. That first reaction has doubts of its own. An atom that is called the face's may be the fragment's.", "cell": "1.45 nm², 105 atoms before the gas, 1×1 k-points and 540 eV", "whole_molecule": {"held_by": "no bond or hydrogen bond, going by distances", "shortest_distances_Å": {"its H to the face's O": 2.82}, "bader_charge_of_the_bound_molecule_e": 0.0, "binding_energy_eV": {"r²SCAN+rVV10": -0.04, "rev-vdW-DF2": -0.03, "optB88-vdW": -0.05, "HSE06-D3(BJ)": -0.05, "ωB97M-V": -0.04, "spread": "0.02 eV"}, "vibrations": "calculated", "desorption": {"log10_prefactor_per_second_at_250_C": 11.8, "log10_rate_constant_per_second": {"r²SCAN+rVV10": [12.4, 12.3, 12.2], "rev-vdW-DF2": [12.5, 12.4, 12.3], "optB88-vdW": [12.3, 12.2, 12.1], "HSE06-D3(BJ)": [12.3, 12.2, 12.1], "ωB97M-V": [12.4, 12.3, 12.2], "spread": [0.2, 0.2, 0.2]}}}, "fastest_reaction_by_r²SCAN+rVV10_at_250_C": {"equation": "Co(CO)₂* + H₂ → Co(CO)(H₂)* + CO", "doubts": ["Some of these results are doubtful; see the notes after them."], "sort": "displacement of the fragment's CO", "the_same_with_the_product_settled_to_a_lower_form_which_the_rates_do_not_use_eV": {"r²SCAN+rVV10": 0.97, "rev-vdW-DF2": 1.66, "optB88-vdW": 1.59, "HSE06-D3(BJ)": 0.47, "ωB97M-V": 0.23, "spread": "1.43 eV (147%)"}, "vibrations": "calculated", "notes_on_the_results": {"doubts": ["Its energy rises all the way to its products, with no transition state.", "Another proposed path, which might be lower, came to nothing in DFT."]}}, "other_reactions": [{"equation": "Co(CO)₂* + H₂ → CoH(CO)₂* + H*, with that H on an atom that held the fragment", "r²SCAN+rVV10": {"top_eV": 0.74, "reaction_energy_eV": 0.19}, "notes_on_the_results": {"doubts": ["At 250 °C its product mostly falls back.", "A path with a saddle 0.14 eV lower was passed over, for its poorer product or its other stages."]}}]}}, "comparison": {"about": "These are calculated steps on ideal slabs, and no forecast of whether or where a film grows, even where the methods agree. A rule that we built on such steps called 22 of 50 published cases of selective deposition rightly (44%), where always saying “no selectivity” gets 25. What follows comes from the same states as the rates above. The precursor's uptake is how often an empty site gains it for at least a second. Where the bound molecule stays that long, every collision is assumed to count, less any that a calculated saddle before that state turns back. Otherwise it's the collisions times the chance of its likeliest reaction that leaves its central atom there. It has a range where a product can fall back or carry that atom off, or where the whole molecule, if it ignored its neighbours, would fill most sites but leaves within a second, as the further step that uses that state up takes a second or no time. Where r²SCAN+rVV10 has a by-product leave within that second, its calculated exit is the further step, and gives no range.", "log10_of_the_precursor's_uptake_on_oxidised Cu_over_that_on_SiO₂": {"rev-vdW-DF2": [5.8, 4.4, 2.8], "optB88-vdW": [3.1, 2.2, 1.6], "HSE06-D3(BJ)": [6.3, 5.0, "3.0 to 4.2"]}, "at_250_C": "By r²SCAN+rVV10, on oxidised Cu the precursor is taken up by reacting (CoCp(CO)₂ → C₇H₄CoO₂* + H*, by C–H scission), at about 10^-6 s⁻¹. On oxidised Cu that reaction may have an easier way than the one that is given, so the rate may be too low. On oxidised Cu a reaction whose path wasn't found could be faster. On SiO₂ the precursor is taken up by reacting (O–H* + CoCp(CO)₂ → O–Co(CO)₂* + CpH), at under 10^-10 s⁻¹. On SiO₂ that reaction may have an easier way than the one that is given, so the rate may be too low. Its calculated uptake is at least tenfold faster on oxidised Cu by all 4 methods. It's under 10^-4 s⁻¹ on both by all 4 methods."}, "run_times": {"about": "Measured hours of all the calculations that this pair draws on, most of which other records share. A card is a GPU.", "programs": ["dft", "dft", "PET-MAD-S 1.6.0", "dft-python", "simple-dftd3 1.7"], "r²SCAN+rVV10": {"core_hours": 1475.15}, "rev-vdW-DF2": {"core_hours": 38.68}, "optB88-vdW": {"core_hours": 35.97}, "HSE06-D3(BJ)": {"core_hours": 248.9, "card_hours": 0.11}, "ωB97M-V": {"core_hours": 272.55, "card_hours": 0.1}, "searches, and other runs": {"core_hours": 368.77, "card_hours": 0.31}}}